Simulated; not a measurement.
{"formula": "LaScIr2Ga2", "space_group": "P-3m1", "property": "plasma frequency and Fermi velocity", "method": {"name": "r²SCAN", "program": "The DFT code and BoltzTraP2 26.3.1", "known_error": "In our tests on 28 metals, its plasma frequencies missed the measured ones by 13% in the median and were mostly too high, most of all in the magnets Fe and FeSn, at 1.7 and 2.6 times the measured."}, "notes": ["BoltzTraP2 interpolated the bands from 523 irreducible k-points. The sums over the Fermi surface are at 300 K, without spin–orbit coupling. The plasma frequency is Drude's, unscreened. All electrons are taken to have one mean free path λ, which isn't calculated. Correlations that make electrons heavier are left out."], "caution": "The crystal's structure or ground state is in some doubt; see the notes after the results.", "structure": {"cell": {"a": 4.366, "c": 7.113}, "sites": [["La", "1a", 0, 0, 0], ["Sc", "1b", 0, 0, 0.5], ["Ir", "2d", "1/3", "2/3", 0.2995], ["Ga", "2d", "1/3", "2/3", 0.6942]], "relaxed_in": "r²SCAN", "starting_structure": "a calculated one from the Alexandria database"}, "values": {"plasma_frequency_eV": 4.5, "rms_fermi_velocity_1e5_m_per_s": 4.53, "resistivity_times_mean_free_path_1e-16_ohm_m2": 11.8, "lowest_plasma_frequency_eV": 3.67, "highest_plasma_frequency_eV": 4.86, "resistivity_times_mean_free_path_along_best_axis_1e-16_ohm_m2": 10.4, "resistivity_times_mean_free_path_along_worst_axis_1e-16_ohm_m2": 16.2}, "ground_state": {"method": "r²SCAN", "program": "dft", "energy_above_hull_meV_per_atom": 48, "magnetic_order": "none"}, "notes_on_the_results": {"notes": ["The plasma frequency is 4.86 eV in the ab plane and 3.67 along c, with a root mean square of 4.50. On their own k-mesh, these sums have 0.74 states per eV and atom at the Fermi level.", "The resistivity times λ is 10.4 × 10⁻¹⁶ Ω m² in the ab plane and 16.2 along c, with a harmonic mean of 11.8.", "The remaining notes are on the crystal's structure and ground state.", "Started from a learned potential's guess instead, DFT relaxes the crystal into another form, with space group P-3m1 and 19.64 Å³ per atom, which is 5 meV per atom lower."]}, "run_times": {"this_property": ["r²SCAN single point with band energies, 2 runs (6 atoms, 450 k-points): 12 s (bands at 82 k-points) and 17 s (bands at 211 k-points) on 4 vCPUs (AMD EPYC).", "r²SCAN single point with band energies, 3 runs (6 atoms, 450 k-points): from 10 s to 10 s (both of those: bands at 320 k-points) on 16 vCPUs (AMD EPYC), summing to 30 s.", "BoltzTraP2, band interpolation and Boltzmann transport, 3 runs (6 atoms, 6 bands): from 6 s (82 irreducible k-points) to 8 s (523 irreducible k-points) on 4 vCPUs (Intel Xeon), summing to 20 s.", "Together these used 11 vCPU-minutes."]}}